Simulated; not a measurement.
{"formula": "CsLuNiO3", "space_group": "Cmcm", "property": "electric field gradients and quadrupole couplings", "method": {"name": "r²SCAN+U (U = 2.4 eV on Ni)", "program": "our DFT code", "known_error": "In our tests on 74 crystals, none a known magnet or with a U, 83 quadrupole couplings lay typically 10% from the measured ones, but small ones can be far off, and in four salts with nearly degenerate d orbitals Fe's Mössbauer splittings were mostly 1.6 to 3 times too large."}, "notes": ["The gradients are for atoms at rest. Vzz is the tensor's principal value of largest size. A coupling is the size of eQVzz/h, for the isotope's tabulated quadrupole moment Q (Stone, IAEA, INDC(NDS)-0833, 2021). A site's number counts its element's sites in the structure's order.", "Spin–orbit coupling is left out, which can move the gradients at and beside Lu. In our tests it moved some heavy elements' by next to nothing, and Bi's in Bi₂Se₃ by over half.", "The gradient at Ni is less sure than the known error says. In our repeats of gradients over 0.3 × 10²¹ V/m² that passed our other checks, our DFT code's and VASP's sizes differed by over a quarter at 17 of 48 sites of Ni and 12 of 44 of Ir, against 4% of all others.", "The gradients are those of the magnetic state, whose order, uneven filling of the orbitals or slight distortion can give a site a gradient or an asymmetry that the structure's symmetry forbids. Where it makes a site's atoms differ, the largest is given. An NQR line leaves out the hyperfine field of that order, which would split it.", "The remaining notes are on the crystal's structure and ground state.", "In our tests on oxides of divalent Mn or Ni, the gap in r²SCAN with a U was mostly too narrow, by up to 1.8 eV.", "r²SCAN+U can choose the wrong magnetic order, or give one to a crystal that really has none."], "caution": "The crystal's structure or ground state is in some doubt; see the notes after the results.", "structure": {"cell": {"a": 3.46, "b": 13.51, "c": 8.969}, "sites": [["Cs", "4c", 0, 0.2847, 0.25], ["Lu", "4a", 0, 0, 0], ["Ni", "4c", 0, 0.5619, 0.25], ["O", "4c", 0, 0.9812, 0.25], ["O", "8f", 0, 0.3983, 0.5445]], "relaxed_in": "r²SCAN+U (U = 2.4 eV on Ni)", "starting_structure": "a calculated one from the Open Quantum Materials Database"}, "values": {"sites": {"Cs": {"Vzz_1e21_V_per_m2": 12.3, "asymmetry": 0.39, "isotope": "133Cs", "quadrupole_coupling_size_MHz": 1.02, "highest_NQR_line_MHz": 0.215}, "Lu": {"Vzz_1e21_V_per_m2": 19.1, "asymmetry": 0.76, "isotope": "175Lu", "quadrupole_coupling_size_MHz": 1613, "highest_NQR_line_MHz": 325}, "Ni": {"Vzz_1e21_V_per_m2": -15.2, "asymmetry": 0.21, "isotope": "61Ni", "quadrupole_coupling_size_MHz": 59.4, "highest_NQR_line_MHz": 29.9}, "O1": {"Vzz_1e21_V_per_m2": 5.39, "asymmetry": 0.76, "Vzz_axis": "along a", "isotope": "17O", "quadrupole_coupling_size_MHz": 3.34, "highest_NQR_line_MHz": 0.918}, "O2": {"Vzz_1e21_V_per_m2": 4.77, "asymmetry": 0.12, "Vzz_axis": "towards a neighbouring Ni", "isotope": "17O", "quadrupole_coupling_size_MHz": 2.95, "highest_NQR_line_MHz": 0.883}}}, "ground_state": {"method": "r²SCAN+U", "program": "our DFT code", "energy_above_hull_meV_per_atom": 78, "magnetic_order": "antiferromagnetic"}, "notes_on_the_results": {"notes": ["By Löwdin's projections, O1's p orbital along the axis of Vzz holds 1.63 electrons, and the two across it 1.72 each on average; O2's p orbital along the axis of Vzz holds 1.62 electrons, and the two across it 1.72 each on average. These counts move charge from anions to cations, so they compare only between sites with like neighbours, and to about 0.03 electron. In our tests an imbalance of under 0.2 electron followed the gradient poorly.", "The remaining notes are on the crystal's structure and ground state.", "The electrons with a U may settle in several states, and this is the lowest that a search found in this cell."]}, "run_times": {"this_property": ["Our DFT code, r²SCAN+U single point with electric field gradients (24 atoms, 120 k-points, spin-polarised): 47 s on 16 vCPUs (Intel Xeon).", "Our DFT code, r²SCAN+U single point (24 atoms, 120 k-points, spin-polarised): 60 s on 16 vCPUs (Intel Xeon).", "Together these used 29 vCPU-minutes."]}}